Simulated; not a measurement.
{"formula": "BaCe2CoN4", "space_group": "Cmcm", "property": "relaxed structure and formation energy", "method": {"name": "r²SCAN", "program": "dft", "known_error": "On compounds other than oxides and halides in our tests, it missed measured formation enthalpies by 0.06 eV per atom and volumes by 1.6% on average. Its competing phases and elements may have used any of our builds. Put on one zero, their energies agreed within 0.13 meV per atom in nine of ten, but about one magnetic run in fifty ended in another state."}, "notes": ["A learned potential took the relaxation's first steps, and DFT finished it. No distortion of lower symmetry was looked for, except any that an order of spins or orbitals brings, so the crystal may be unstable against one.", "The hull is built from a list of measured and predicted phases of these elements, in the same method. Most of those were relaxed by a learned potential and then loosely by DFT, which in a few left the potential's cell as it was.", "In our tests the cohesive energies of 22 transition metals missed by 0.4 eV per atom on average, and a compound carries its elements' errors in proportion.", "A label such as N1 counts that element's sites, in the structure's order.", "Our list of phases has no other structure of this formula, so none was compared.", "Its gap is called direct or indirect in the zone of the magnetic cell, which is twice as large as the crystal's primitive cell and folds its bands.", "r²SCAN can choose the wrong magnetic order, or give one to a crystal that really has none."], "caution": "Some of these results are doubtful; see the notes after them.", "values": {"formation_energy_eV_per_atom": -1.177, "energy_above_hull_meV_per_atom": 0, "cohesive_energy_eV_per_atom": 5.41, "band_gap_eV": 0.54, "gap_is_direct": false, "least_direct_gap_eV": 0.59, "density_g_per_cm3": 6.89, "volume_Å3_per_atom": 16.03, "magnetic_order": "antiferromagnetic", "kind_of_order_is_decided_in_this_method": true, "net_moment_μB_per_formula_unit": 0.0, "dimensions_of_bonding": 3, "is_polar": false, "nearest_neighbours_Å": {"Co–N": 1.95, "Ce–N": 2.36, "Ba–N": 2.88}, "neighbours": {"Ba": "8 N (2 at 2.88, 4 at 3.04 and 2 at 3.19 Å) [1 more N at 3.78 Å]", "Ce": "6 N at 2.36 to 2.49 Å, 2 Co at 2.98 Å and 5 Ce (1 at 3.44, 2 at 3.56 and 2 at 3.59 Å) [CeN₆ octahedron, angles 82 to 101°]", "Co": "4 N (2 at 1.95 and 2 at 2.04 Å) and 4 Ce at 2.98 Å [CoN₄ tetrahedron, angles 104 to 124°]", "N1": "4 Ce at 2.49 Å and 2 Ba at 3.19 Å", "N2": "2 Co at 2.04 Å (124° apart), 2 Ce at 2.41 Å and 2 Ba at 2.88 Å", "N3": "1 Co at 1.95 Å, 3 Ce (1 at 2.36 and 2 at 2.39 Å) and 2 Ba at 3.04 Å"}, "shortest_distances_of_other_pairs_Å": {"Ba–Co": 3.22, "Ba–Ba": 3.59, "Co–Co": 3.59, "Ba–Ce": 3.99}, "lowest_mixture_of_other_formulas": [{"formula": "Ce2CoN3", "space_group": "Immm", "share_of_atoms": 0.562, "formation_energy_eV_per_atom": -1.309, "structure_is_by_analogy": true}, {"formula": "BaCeN2", "space_group": "P6_3/mmc", "share_of_atoms": 0.25, "formation_energy_eV_per_atom": -1.277, "structure_is_from": "the Materials Project"}, {"formula": "BaN2", "space_group": "C2/c", "share_of_atoms": 0.094, "formation_energy_eV_per_atom": -0.68, "structure_is_from": "the Materials Project"}, {"formula": "BaCoN", "space_group": "Pnma", "share_of_atoms": 0.094, "formation_energy_eV_per_atom": -0.553, "structure_is_from": "the Materials Project"}], "energy_above_that_mixture_meV_per_atom": -6}, "structure": {"cell": {"a": 3.594, "b": 12.077, "c": 11.821}, "sites": [["Ba", "4c", 0, 0.0991, 0.25], ["Ce", "8f", 0, 0.3668, 0.0519], ["Co", "4c", 0, 0.8328, 0.25], ["N", "4a", 0, 0, 0], ["N", "4c", 0, 0.4124, 0.25], ["N", "8f", 0, 0.2515, 0.6092]], "relaxed_in": "r²SCAN", "before_relaxation": {"source": "a calculated one from the Alexandria database", "space_group": "Cmcm", "cell": {"a": 3.604, "b": 12.01, "c": 11.97}, "sites": [["Ba", "4c", 0, 0.0952, 0.25], ["Ce", "8f", 0, 0.3658, 0.0519], ["Co", "4c", 0, 0.8193, 0.25], ["N", "4a", 0, 0, 0], ["N", "4c", 0, 0.3852, 0.25], ["N", "8f", 0, 0.2507, 0.61]]}}, "notes_on_the_results": {"notes": ["Through its 8 N, Ba shares faces with 2 Ba, edges with 10 Ce and 3 Co, and corners with 2 Ba, 4 Ce and 2 Co. Through its 6 N, Ce shares edges with 5 Ba, 5 Ce and 2 Co, and corners with 2 Ba, 3 Ce (Ce–N–Ce 154 to 180°) and 1 Co. Through its 4 N, Co shares edges with 3 Ba and 4 Ce, and corners with 2 Ba, 2 Ce and 2 Co (Co–N–Co 124°).", "The formation energy is relative to bcc Ba, fcc Ce, ferromagnetic fcc Co (lower in r²SCAN than its usual form) and N₂ molecules.", "Without a U, the gap in r²SCAN of a compound with moments on an open d shell can be several times too narrow."]}, "run_times": {"relaxation_and_ground_state": ["The learned potential PET-OMat, first guess at the structure, which DFT may not use (16 atoms): 8 s on 4 vCPUs (AMD EPYC).", "r²SCAN single point, 5 runs (16 atoms): from 9 s (80 k-points, light settings) to 64 s (48 k-points, spin-polarised) on 4 vCPUs, summing to 2.2 min.", "r²SCAN single point, 12 runs (spin-polarised): from 11 s (16 atoms, 180 k-points) to 57 s (64 atoms, 36 k-points, light settings) on 16 vCPUs, summing to 5.4 min.", "r²SCAN relaxation, 4 runs: from 11 s (16 atoms, 192 k-points, 6 steps) to 52 s (32 atoms, 40 k-points, spin-polarised, 6 steps) on 16 vCPUs, summing to 1.8 min.", "r²SCAN single point with band energies, 2 runs (32 atoms, 90 k-points, spin-polarised): 95 s (bands at 29 k-points) and 1.8 min (bands at 110 k-points) on 16 vCPUs (Intel Xeon).", "Together these used 3.0 vCPU-hours."]}}